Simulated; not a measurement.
{"formula": "YMgB5O10", "space_group": "P2_1/c", "property": "band gap", "method": {"name": "HSE06, without phonons or spin–orbit coupling, but for the values that name the coupling", "program": "dft"}, "notes": ["Coordinates of k are in the reciprocal axes of the conventional cell."], "structure": {"cell": {"a": 8.545, "b": 7.576, "c": 12.268, "beta": 130.49}, "sites": [["Y", "4e", 0.0537, 0.1885, 0.2397], ["Mg", "4e", 0.4726, 0.5914, 0.8719], ["B", "4e", 0.0876, 0.6732, 0.6048], ["B", "4e", 0.1537, 0.5994, 0.9948], ["B", "4e", 0.2775, 0.0316, 0.0546], ["B", "4e", 0.3421, 0.5762, 0.258], ["B", "4e", 0.4768, 0.1889, 0.9113], ["O", "4e", 0.0253, 0.7285, 0.9796], ["O", "4e", 0.0929, 0.1072, 0.9174], ["O", "4e", 0.1165, 0.5494, 0.8748], ["O", "4e", 0.1959, 0.7097, 0.231], ["O", "4e", 0.234, 0.5282, 0.6481], ["O", "4e", 0.3128, 0.0893, 0.8033], ["O", "4e", 0.3128, 0.5337, 0.127], ["O", "4e", 0.3271, 0.6269, 0.5086], ["O", "4e", 0.4223, 0.1499, 0.4269], ["O", "4e", 0.4524, 0.1506, 0.1341]], "relaxed_in": "r²SCAN", "starting_structure": "a calculated one from the Open Quantum Materials Database"}, "values": {"band_gap_eV": 7.96, "gap_type": "indirect", "valence_top_at": "zone-boundary point k = (0.5, 0.5, 0)", "conduction_bottom_at": "Γ", "least_direct_gap_eV": 8.0, "least_direct_gap_at": "Γ", "band_gap_with_spin_orbit_eV": 7.96}, "ground_state": {"method": "r²SCAN", "program": "dft", "energy_above_hull_meV_per_atom": 0, "band_gap_eV": 6.76, "magnetic_order": "none"}, "notes_on_the_results": {"notes": ["Spin–orbit coupling doesn't change the gap in r²SCAN on this structure, and so is taken not to change HSE06's."], "on_the_method": {"known_error": "In our tests on 19 crystals other than halides to which it gave over 6 eV, HSE06 missed the measured gap, mostly an edge of absorption, by 0.65 eV on average, and was usually too narrow."}}, "run_times": {"this_property": ["HSE06 single point with band energies (68 atoms, 12 k-points, bands at 7 k-points): 40 s on 16 vCPUs (AMD EPYC).", "r²SCAN+SOC single point with band energies (68 atoms, 3×3×3 k-mesh, with a search for the band edges over many further k-points): 60 s on 16 vCPUs (AMD EPYC).", "Together these used 27 vCPU-minutes.", "Of these, the runs added for a study of the band edges with spin–orbit coupling (methods run: r²SCAN+SOC) used 16 vCPU-minutes.", "A calculation may also rest on runs that weren't added for it."]}}